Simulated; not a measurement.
{"formula": "Hf4CuGe", "space_group": "I422", "property": "relaxed structure and formation energy", "method": {"name": "r²SCAN", "program": "dft", "known_error": "On alloys and other crystals with few anions or none in our tests, it missed measured formation enthalpies by 0.05 eV per atom and volumes by 1.5% on average. Its competing phases and elements may have used any of our builds. Put on one zero, their energies agreed within 0.13 meV per atom in nine of ten, but about one magnetic run in fifty ended in another state."}, "notes": ["A learned potential took the relaxation's first steps, and DFT finished it. No distortion of lower symmetry was looked for, except any that an order of spins or orbitals brings, so the crystal may be unstable against one.", "The values with spin–orbit coupling rest on a further run, with no atom moved and the spins started along c. All the others leave it out.", "The hull is built from a list of measured and predicted phases of these elements, in the same method. Most of those were relaxed by a learned potential and then loosely by DFT, which in a few left the potential's cell as it was.", "In our tests the cohesive energies of 22 transition metals missed by 0.4 eV per atom on average, and a compound carries its elements' errors in proportion.", "The states at the Fermi level are averaged over about 0.1 eV.", "The formation energy is relative to hcp Hf, fcc Cu and diamond Ge.", "Our list of phases has no other structure of this formula, so none was compared."], "caution": "Some of these results are doubtful; see the notes after them.", "structure": {"cell": {"a": 6.545, "c": 5.294}, "sites": [["Hf", "8j", 0.1567, 0.6567, 0.25], ["Cu", "2a", 0, 0, 0], ["Ge", "2b", 0, 0, 0.5]], "relaxed_in": "r²SCAN", "before_relaxation": {"source": "a calculated one from the Alexandria database", "space_group": "I422", "cell": {"a": 6.569, "c": 5.33}, "sites": [["Hf", "8j", 0.1566, 0.6566, 0.25], ["Cu", "2a", 0, 0, 0], ["Ge", "2b", 0, 0, 0.5]]}}, "values": {"formation_energy_eV_per_atom": -0.39, "energy_above_hull_meV_per_atom": 46, "cohesive_energy_eV_per_atom": 5.93, "band_gap_eV": 0.0, "states_at_fermi_level_per_eV_per_atom": 1.07, "unenhanced_sommerfeld_coefficient_mJ_per_K2_per_mol_of_atoms": 2.52, "density_g_per_cm3": 12.45, "volume_Å3_per_atom": 18.9, "magnetic_order": "ferromagnetic", "kind_of_order_is_decided_in_this_method": false, "net_moment_μB_per_formula_unit": 0.61, "formation_energy_with_spin_orbit_eV_per_atom": -0.392, "band_gap_with_spin_orbit_eV": 0.0, "states_at_fermi_level_with_spin_orbit_per_eV_per_atom": 1.13, "dimensions_of_bonding": 3, "is_polar": false, "nearest_neighbours_Å": {"Cu–Ge": 2.65, "Hf–Cu": 2.8}, "neighbours": {"Hf": "2 Cu at 2.80 Å, 2 Ge at 2.80 Å and 11 Hf at 2.90 to 3.49 Å", "Cu": "2 Ge at 2.65 Å and 8 Hf at 2.80 Å", "Ge": "2 Cu at 2.65 Å and 8 Hf at 2.80 Å"}, "lowest_mixture_of_other_formulas": [{"formula": "Hf2Cu", "space_group": "I4/mmm", "share_of_atoms": 0.5, "formation_energy_eV_per_atom": -0.153, "structure_is_from": "the Materials Project"}, {"formula": "Hf2Ge", "space_group": "I4/mcm", "share_of_atoms": 0.5, "formation_energy_eV_per_atom": -0.718, "structure_is_from": "the Materials Project"}], "energy_above_that_mixture_meV_per_atom": 46}, "notes_on_the_results": {"notes": ["The magnetic order is undecided, since the lowest states are too close to rank with confidence. DFT often gives a metal weak moments that the real one lacks, so this one's may not be real."]}, "run_times": {"relaxation_and_ground_state": ["The learned potential PET-MAD, first guess at the structure, which DFT may not use (6 atoms): 17 s on 4 vCPUs (AMD EPYC).", "r²SCAN single point, 10 runs: from 10 s (6 atoms, 360 k-points, light settings) to 63 s (6 atoms, 360 k-points, spin-polarised, light settings) on 4 vCPUs, summing to 5.8 min.", "r²SCAN relaxation (6 atoms, 7×7×7 k-mesh, 6 steps): 19 s on 4 vCPUs (AMD EPYC).", "r²SCAN single point with band energies (6 atoms, 768 k-points, bands at 216 k-points, spin-polarised): 26 s on 16 vCPUs (AMD EPYC).", "r²SCAN single point with density of states (6 atoms, 6×6×6 k-mesh, 12×12×12 k-mesh for the density of states, spin-polarised): 17 s on 16 vCPUs (AMD EPYC).", "r²SCAN+SOC single point with density of states (6 atoms, 6×6×6 k-mesh, 12×12×12 k-mesh for the density of states): 47 s on 16 vCPUs (AMD EPYC).", "Together these used 49 vCPU-minutes."]}}